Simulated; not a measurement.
{"subject": "Diffusion of one Ta adatom on W(110)", "series": ["Adatoms on W(110), in which the adatom changes", "Ta adatoms on metals' bcc (110) faces, in which the substrate's metal changes"], "substrate": "The cell has W₆₄ and one adatom, in 10.95 × 10.95 Å at 109°, and is 22.2 Å high. It was cut from the bcc crystal (a = 3.162 Å in r²SCAN+rVV10), with close-packed rows along x, and its lowest 32 atoms are held. The clean slab was relaxed in each semilocal method, also from one random shake, which found nothing lower by over 0.02 eV. No other reconstruction was tried, whatever the real face does.", "method": {"r²SCAN+rVV10": "Plane-wave PAW in the DFT code, with a cutoff of 450 eV (the middle of a smooth one), 3 × 3 k-points centred on Γ, Gaussian smearing of 0.15 eV extrapolated to zero, and a dipole correction. Sites and saddles were run without spin, unless a test of each found a lower magnetic state. Each site and saddle is converged to 0.03 eV/Å on DFT's own forces, and each saddle's DFT curvature along its path is negative or nearly zero, unless a doubt says otherwise. Forces had an SCF tolerance of 1e-6 eV an atom, which is looser than the default. Each energy had the default, and the program's search for lower electronic states.", "PBEsol": "Converged in the same way at its own lattice constant (-0.2%), with a cutoff of 420 eV. Its points began at r²SCAN+rVV10's, and it had no search of its own for other sites or paths.", "RPBE": "Converged in the same way at its own lattice constant (+1.1%), with a cutoff of 420 eV. Its points began at r²SCAN+rVV10's, and it had no search of its own for other sites or paths.", "search": "The learned potential PET-MAD-S v1.6.0 and then PET-OMat-S v1.0.0, corrected to this case's 9 r²SCAN+rVV10 points, proposed the structures. From 6 unlike places it found 1 site and traced 2 paths between sites, and 2 exchanges with one surface atom, of which DFT followed the lowest if it came within about 0.6 eV of the hops. Every energy here is DFT's, but which sites a saddle joins, and the stability of each point in other directions, rest on that corrected potential. An exchange that DFT didn't follow can still end far below the adatom's lowest site.", "left_out": "The energies have no zero-point or thermal part, and no spin–orbit coupling. The cell is neutral, and the surface has no defects but those named."}, "known_errors": ["Against 87 measured barriers on flat faces, mostly of metals, r²SCAN+rVV10's median error is 26% (0.08 eV), more often too high than too low, which misses our mark of 20%. Between cases that share an adatom or a substrate and differ by over 0.1 eV, it has the right order in 169 of 186 pairs, with a mean error of 47% of the mean difference. The measurements have errors too, and those of different laboratories sometimes differ severalfold. On the 67 that all three have, the median errors are 25% in r²SCAN+rVV10, 26% in PBEsol and 19% in RPBE.", "Against 26 measured adsorption energies of metal atoms, nearly all on metals, r²SCAN+rVV10's median error is 26% (0.53 eV; always guessing the measured median gives 15%), and it binds too strongly in 21. That misses our mark of 10%.", "A harder search from other starts, begun on another potential, was made for 24 random cases of this sort. It changed none of 31 barriers by over 0.03 eV, and 2 more had a value in only one of the searches. Rearranged structures are only met by chance, and it met one over 0.1 eV below the usual search's lowest in 1 of those cases. In one its lowest site was 1.6 eV (20%) higher.", "In 15 random cases on flat metals, two more layers with a finer k-mesh and more vacuum changed barriers by a mean of 0.01 eV (2% of their mean size) and at most 0.03 eV, and adsorption energies by a mean of 0.04 eV (1% or less of their mean size) and at most 0.14 eV. In 1 case the larger cell gave no barrier. In one more the two cells' lowest sites were unlike structures, 2.8 eV apart.", "In 11 random cases on flat metals, a wider cell changed barriers by a mean of 0.01 eV (3% of their mean size) and at most 0.07 eV, and adsorption energies by a mean of 0.04 eV (1% of their mean size) and at most 0.11 eV. In one more the two cells' lowest sites were unlike structures, 1.1 eV apart."], "meanings": "An adsorption energy is from the clean slab and the free atom, and is negative where the atom binds. A barrier for hopping is the highest saddle on the lowest route that was found from the adatom's lowest site to a copy of it, less that site's energy. A structure counts as rearranged, and not as a site, if an atom of the slab has left its place, or if the adatom lies over 2 Å below where it would touch the slab from above (by covalent radii).", "energies_eV": {"barrier for hopping, in the easiest direction": {"r²SCAN+rVV10": 0.742, "PBEsol": 0.75, "RPBE": 0.718}, "adsorption energy": {"r²SCAN+rVV10": -7.47, "PBEsol": -8.028, "RPBE": -6.774}}, "agreement_between_methods": ["The barrier for hopping spans 0.032 eV among these 3 methods, or 4% of their mean size.", "The adsorption energy spans 1.254 eV among these 3 methods, or 17% of their mean size.", "They agree on the sign of each energy that more than one of them gives."], "rates_per_second": {"about": "At 25, 100, 250 and 400 °C, for crossing one copy of that saddle from the site that its barrier counts from, by transition-state theory with no tunnelling or recrossing. Every method takes r²SCAN+rVV10's prefactors, which treat the adatom alone, on a held slab, as a quantum harmonic oscillator. The prefactors haven't been checked against measurements, and an error of 0.1 eV in a barrier changes a rate 49-fold at 25 °C and 5.6-fold at 400 °C.", "hopping, in the easiest direction": {"prefactor": "1.4e12, 1.4e12, 1.4e12, 1.4e12 (from vibrations of 1.3, 3.2 and 5.4 THz at the site, and 3.0 and 5.5 THz across the saddle)", "r²SCAN+rVV10": "4.0e-1, 1.3e2, 9.9e4, 3.9e6", "PBEsol": "2.9e-1, 1.0e2, 8.3e4, 3.4e6", "RPBE": "1.0e0, 2.8e2, 1.7e5, 5.9e6", "fastest_over_slowest": "3.5, 2.7, 2, 1.7"}}, "routes_in_r²SCAN+rVV10": {"barrier for hopping, in the easiest direction": "Routes of this height span the whole plane. On the corrected potential one of them has 1 move, of 2.7 Å, and advances by (2.7, 0.0) Å."}, "sites_and_saddles_in_r²SCAN+rVV10": {"lowest site": {"place": "a long bridge (the lattice's own site)", "nearest_neighbours_A": "2 W at 2.52, 2 W at 2.84", "height_over_the_clean_slab's_outermost_atom_A": 1.92, "most_displaced_atom_of_the_slab": "W, by 0.12 Å", "adatom's_Bader_charge_e": 0.3, "adatom's_Hirshfeld_moment_muB": 0.0, "change_in_the_work_function_eV": -0.65, "atoms_around_the_adatom_A": "Ta 0.00 0.00 0.00; W -0.94 -1.33 -1.93; W 0.94 1.33 -1.93; W -1.78 1.26 -1.81; W 1.79 -1.26 -1.81; W 0.00 0.00 -4.11"}, "saddle of the hop": {"energy_over_the_lowest_site_eV": 0.742, "place": "a short bridge", "nearest_neighbours_A": "2 W at 2.47", "height_over_the_clean_slab's_outermost_atom_A": 1.96, "most_displaced_atom_of_the_slab": "W, by 0.09 Å", "adatom's_Bader_charge_e": 0.33, "adatom's_Hirshfeld_moment_muB": 0.0, "change_in_the_work_function_eV": -0.61, "adatom's_rough_share_of_the_motion_along_the_path": 0.96, "atoms_around_the_adatom_A": "Ta 0.00 0.00 0.00; W -1.45 -0.04 -2.00; W 1.45 0.04 -2.00; W 0.44 2.53 -1.89; W -0.44 -2.54 -1.89; W -2.28 2.57 -1.92; W 2.28 -2.57 -1.92"}}, "clean_surface": {"work_function_eV": {"r²SCAN+rVV10": 4.98, "PBEsol": 4.91, "RPBE": 4.67}, "top_layer's_d_band_centre_from_the_Fermi_level_eV": {"r²SCAN+rVV10": {"W": 0.0}}}, "free_atom": {"moment_muB": {"r²SCAN+rVV10": 3.0, "PBEsol": 3.0, "RPBE": 3.0}}, "run_times": ["r²SCAN+rVV10 relaxation of a bulk metal in the DFT code (1 atoms): 9 s on 8 vCPUs (AMD EPYC).", "r²SCAN+rVV10 relaxation of a clean slab (64 atoms): 432 s on 16 vCPUs (AMD EPYC).", "search for sites and paths on the learned potential PET-MAD-S v1.6.0 (65 atoms): 123 s on 8 vCPUs (Intel Xeon).", "r²SCAN+rVV10 single points that steer the search in the DFT code, 2 runs (65 atoms): 111 to 394 s each on 16 vCPUs (Intel Xeon 6975P-C).", "search for sites and paths on the learned potential PET-OMat-S v1.0.0, corrected to the DFT points so far, 3 runs (65 atoms): 91 to 305 s each on 8 vCPUs (AMD EPYC).", "r²SCAN+rVV10 points that settle a minimum, and its search for lower states, in the DFT code (65 atoms): 473 s on 16 vCPUs (AMD EPYC).", "r²SCAN+rVV10 points that settle a saddle, and its search for lower states, in the DFT code (65 atoms): 533 s on 16 vCPUs (AMD EPYC).", "r²SCAN+rVV10 single point of a clean slab, with the search for lower states, in the DFT code (64 atoms): 322 s on 16 vCPUs (AMD EPYC).", "r²SCAN+rVV10 states of a free atom in the DFT code (1 atoms): 49 s on 8 vCPUs (AMD EPYC).", "r²SCAN+rVV10 single points for the adatom's vibrations in the DFT code, 2 runs (65 atoms): 223 to 363 s each on 16 vCPUs (AMD EPYC, Intel Xeon 6975P-C).", "PBEsol relaxation of a bulk metal in the DFT code (1 atoms): 8 s on 8 vCPUs (AMD EPYC).", "PBEsol relaxation of a clean slab, 2 runs (64 atoms): 22 to 196 s each on 16 vCPUs (AMD EPYC).", "PBEsol single point of a clean slab, with the search for lower states, in the DFT code (64 atoms): 198 s on 16 vCPUs (AMD EPYC).", "PBEsol states of a free atom in the DFT code (1 atoms): 16 s on 8 vCPUs (AMD EPYC).", "PBEsol points that settle a minimum, and its search for lower states, in the DFT code (65 atoms): 455 s on 16 vCPUs (AMD EPYC 9755).", "PBEsol points that settle a saddle, and its search for lower states, in the DFT code (65 atoms): 442 s on 16 vCPUs (Intel Xeon).", "RPBE relaxation of a bulk metal in the DFT code (1 atoms): 7 s on 8 vCPUs (AMD EPYC).", "RPBE relaxation of a clean slab, 2 runs (64 atoms): 18 to 209 s each on 16 vCPUs (AMD EPYC).", "RPBE single point of a clean slab, with the search for lower states, in the DFT code (64 atoms): 231 s on 16 vCPUs (AMD EPYC).", "RPBE states of a free atom in the DFT code (1 atoms): 17 s on 8 vCPUs (AMD EPYC).", "RPBE points that settle a minimum, and its search for lower states, in the DFT code (65 atoms): 319 s on 16 vCPUs (Intel Xeon).", "RPBE points that settle a saddle, and its search for lower states, in the DFT code (65 atoms): 410 s on 16 vCPUs (Intel Xeon)."]}